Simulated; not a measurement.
{"formula": "Ba2NiMnClF7", "space_group": "P2_1/m", "property": "magnetic ground state among collinear orders", "method": {"name": "r²SCAN+U (U = 2.4 eV on Ni and 1.7 eV on Mn)", "program": "dft", "known_error": "On oxides and halides with a U in our tests, it told rightly whether a magnet has a net moment or is an antiferromagnet in 158 of 184, missed measured ordered moments by 0.3 μB on average, and gave an order to 10 of 11 that really have none. Its competing phases and elements may have used one too. Put on one zero, their energies agreed within 0.13 meV per atom in nine of ten, but about one magnetic run in fifty ended in another state."}, "notes": ["The moments are spins alone, and a site's is that within a sphere whose radius is about 0.4 of its atom's shortest bond.", "A label such as F2 counts that element's sites, in the structure's order.", "In our tests on five chlorides and bromides, the gap in r²SCAN with a U was up to 1.5 eV too narrow. We have tested no fluoride, whose gap may be several eV too narrow."], "caution": "Some of these results are doubtful; see the notes after them.", "values": {"magnetic_order": "ferrimagnetic", "kind_of_order_is_decided_in_this_method": false, "net_moment_μB_per_formula_unit": 3.0, "magnetisation_T": 0.18, "site_moments_μB": {"Ni": -1.71, "Mn": 4.17, "F2": 0.03, "F3": -0.03}, "list_of_orders": [{"order": "the ground state's order (spins opposed in all of the Mn–Ni pairs at 3.94 Å, all at 5.01 Å, none of the Ni–Ni pairs at 5.66 Å and all of the Mn–Ni pairs at 7.42 Å)", "energy_meV_per_magnetic_atom": -32}, {"order": "spins opposed in all of the Mn–Ni pairs at 3.94 Å, all at 5.01 Å, all of the Ni–Ni pairs at 5.66 Å and none of the Mn–Ni pairs at 7.42 Å", "energy_meV_per_magnetic_atom": -32}, {"order": "spins opposed in 2/3 of the Mn–Ni pairs at 3.94 Å, all at 5.01 Å, half of the Ni–Ni pairs at 5.66 Å and all of the Mn–Ni pairs at 7.42 Å", "energy_meV_per_magnetic_atom": -25}, {"order": "parallel spins", "energy_meV_per_magnetic_atom": 0}]}, "structure": {"cell": {"a": 7.693, "b": 5.84, "c": 8.937, "beta": 106.12}, "sites": [["Ba", "2e", 0.1628, 0.25, 0.4072], ["Ba", "2e", 0.1984, 0.25, 0.9267], ["Ni", "2e", 0.6915, 0.25, 0.833], ["Mn", "2e", 0.6654, 0.25, 0.2676], ["Cl", "2e", 0.6185, 0.25, 0.5457], ["F", "2e", 0.7608, 0.25, 0.0668], ["F", "4f", 0.1387, 0.0033, 0.6526], ["F", "4f", 0.1244, 0.508, 0.1574], ["F", "4f", 0.5149, 0.0025, 0.8371]], "relaxed_in": "r²SCAN+U (U = 2.4 eV on Ni and 1.7 eV on Mn)", "starting_structure": "a measured one from the Crystallography Open Database"}, "ground_state": {"method": "r²SCAN+U", "program": "dft", "energy_above_hull_meV_per_atom": 0}, "notes_on_the_results": {"notes": ["By their coarse meshes of k-points, the list's energies can be several meV off.", "The magnetic order is undecided, since the lowest states are too close to rank with confidence. One of them has opposed spins and no net moment, and the values are for another. Spins are opposed in all of the Mn–Ni pairs at 3.94 Å and in all at 5.00 Å. The pairs that Cl or F bridges at over 140° are Mn–F–Ni at 3.94 Å (146 to 153°), all opposed; and Mn–Cl–Ni at 5.00 Å (160°), all opposed.", "This is the lowest state found from 26 collinear starts. The list's distances and energies, per Ni or Mn atom, are from rougher runs with fewer k-points, on the structure relaxed from parallel spins. With the two compared states relaxed and with the full k-points, this state lies 33 meV per Ni or Mn atom below parallel spins. The list leaves out further states, from −25 up."]}}